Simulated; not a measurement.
{"material": "AuSn₂ with Sb on 8 of 16 Sn sites", "family": "alloyed compounds of solder joints and wire bonds", "design": {"compound": "AuSn2", "pad_additive": "none", "pad_percent": 30, "solder_additive": "Sb", "solder_percent": 50}, "formula": "AuSnSb", "started_from": "a measured structure of the plain compound (Zeitschrift für Naturforschung B 61, 108, 2006; Crystallography Open Database 7209398)", "space_group_of_that_start": "Pbca", "method": "r²SCAN, at 0 K, with the cell and atoms relaxed and without spin–orbit coupling", "check_against_measurements": {"summary": "For plain compounds the change of volume passed its check against diffraction, where differences between two missed by 1.6 percentage points (root mean square, 106 crystals), or 2.1 for those of Fe and Co (19). So did an additive's effect on it in alloys without Fe or Co, missing by 0.8 in 10 series. The heat was compared with calorimetry on 52 crystals, and on 11 additions, whose effects it missed by 3.7 kJ for each mole of atoms, against a bar of 2.5, and the energy above rivals is unchecked.", "properties": {"change of volume": {"bar": "missed, with an error in an additive's effect of 1.01 percentage points in alloys with Fe or Co, the only ones that missed, against a bar of 1 and 1.7 for predicting no change", "least_change_taken_as_resolved": "2.2 percentage points"}, "heat of reaction": {"bar": "missed, with an error in a change of 11 kJ for each mole of atoms, against a bar of 8 and 27 for predicting no change", "least_change_taken_as_resolved": "11.1 kJ/mol of atoms"}}}, "warnings": "The compound is in the lowest of the ordered structures that were tried, which isn't always the one that is known, and it may form only when hot or under pressure. Most measured compounds of Cu, Ni, Fe and Co give out more heat than is calculated, so a positive heat needn't mean that one doesn't form. The rivals are the elements and a list of binary compounds, calculated in the same way, with no solid solutions or ternary compounds. Phonons aren't tested.", "volume_change_on_forming_from_the_solid_elements_percent": -1.18, "heat_of_formation_kJ_per_mole_of_atoms": -14.95, "energy_above_its_rivals_kJ_per_mole_of_atoms": -2.55, "rivals_lowest_mixture_by_shares_of_the_atoms": {"Sb": 0.333, "AuSn": 0.667}, "largest_move_of_an_atom_on_relaxing_angstrom": 0.61, "largest_strain_of_the_cells_shape_percent": 10.6, "passes_the_test_of_stability": false, "test_of_stability": "On relaxing, no atom moves by over 0.6 Å and the cell's shape strains by at most 12%. The crystal also lies at most 5 kJ for each mole of atoms above its rivals, or, if the compound without additives already lies above its own rivals, at most 5 kJ more than that.", "volume_cubic_angstrom_per_atom": 25.265, "density_g_per_cm3": 9.583, "structure_before_relaxing": {"cell_angstrom": [[7.0543, 0.0, 0.0], [0.0, 7.1699, 0.0], [0.0, 0.0, 12.0398]], "symbols": ["Au", "Au", "Au", "Au", "Au", "Au", "Au", "Au", "Sb", "Sb", "Sb", "Sb", "Sb", "Sb", "Sb", "Sb", "Sn", "Sn", "Sn", "Sn", "Sn", "Sn", "Sn", "Sn"], "fractional_positions": [[0.0118, 0.1081, 0.1165], [0.9882, 0.8919, 0.8835], [0.4882, 0.8919, 0.6165], [0.5118, 0.1081, 0.3835], [0.5118, 0.3919, 0.8835], [0.4882, 0.6081, 0.1165], [0.9882, 0.6081, 0.3835], [0.0118, 0.3919, 0.6165], [0.1291, 0.0278, 0.6723], [0.8709, 0.9722, 0.3277], [0.3709, 0.9722, 0.1723], [0.6291, 0.0278, 0.8277], [0.6291, 0.4722, 0.3277], [0.3709, 0.5278, 0.6723], [0.8709, 0.5278, 0.8277], [0.1291, 0.4722, 0.1723], [0.1474, 0.2488, 0.4106], [0.8526, 0.7512, 0.5894], [0.3526, 0.7512, 0.9106], [0.6474, 0.2488, 0.0894], [0.6474, 0.2512, 0.5894], [0.3526, 0.7488, 0.4106], [0.8526, 0.7488, 0.0894], [0.1474, 0.2512, 0.9106]]}, "structure_after_relaxing": {"cell_angstrom": [[6.7118, -0.0, 0.0], [0.0, 6.7929, 0.0], [0.0, 0.0, 13.2996]], "symbols": ["Au", "Au", "Au", "Au", "Au", "Au", "Au", "Au", "Sb", "Sb", "Sb", "Sb", "Sb", "Sb", "Sb", "Sb", "Sn", "Sn", "Sn", "Sn", "Sn", "Sn", "Sn", "Sn"], "fractional_positions": [[0.00226, 0.18365, 0.12851], [0.99774, 0.81635, 0.87149], [0.49774, 0.81635, 0.62851], [0.50226, 0.18365, 0.37149], [0.50226, 0.31635, 0.87149], [0.49774, 0.68365, 0.12851], [0.99774, 0.68365, 0.37149], [0.00226, 0.31635, 0.62851], [0.12239, -0.06058, 0.68134], [0.87761, 1.06058, 0.31866], [0.37761, 1.06058, 0.18134], [0.62239, -0.06058, 0.81866], [0.62239, 0.56058, 0.31866], [0.37761, 0.43942, 0.68134], [0.87761, 0.43942, 0.81866], [0.12239, 0.56058, 0.18134], [0.13555, 0.31602, 0.43226], [0.86445, 0.68398, 0.56774], [0.36445, 0.68398, 0.93226], [0.63555, 0.31602, 0.06774], [0.63555, 0.18398, 0.56774], [0.36445, 0.81602, 0.43226], [0.86445, 0.81602, 0.06774], [0.13555, 0.18398, 0.93226]]}, "additives_sites": "One ordered arrangement, the lowest that the learned potential PET-MAD found on relaxing candidates. It also gave the starting volume.", "unused_percentage": "Where the design's additive is \"none\", nothing is added, and the percentage beside it has no effect.", "run_times": ["search of arrangements with the learned potential PET-MAD (24 atoms): 203 s on 16 vCPUs (AMD EPYC).", "r²SCAN relaxation of the cell, 2 runs (24 atoms): 197 to 717 s each on 16 vCPUs (AMD EPYC).", "r²SCAN bands in the DFT code (24 atoms): 65 s on 16 vCPUs (Intel Xeon)."]}